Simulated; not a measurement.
{"formula": "SrAgRu2O8", "space_group": "C2/m", "property": "a calculation that gave no result", "of": {"calculation": "magnetocrystalline anisotropy", "settings": {"functional": "r2SCAN", "self-consistent": false}}, "method": {"name": "magnetocrystalline anisotropy, for the crystal as relaxed in r²SCAN", "program": "dft"}, "notes": ["The remaining notes are on the crystal's structure and ground state.", "Without a U, r²SCAN can turn an insulating oxide or halide with moments into a metal.", "r²SCAN can give a metal moments that are too large, or that the real one lacks, and can choose the wrong order."], "caution": "The crystal's structure or ground state is in some doubt; see the notes after the results.", "structure": {"cell": {"a": 8.537, "b": 6.08, "c": 7.619, "beta": 93.55}, "sites": [["Ag", "2a", 0, 0, 0], ["Sr", "2c", 0, 0, 0.5], ["Ru", "4i", 0.3823, 0, 0.2357], ["O", "4i", 0.2587, 0, 0.0457], ["O", "4i", 0.2841, 0, 0.4315], ["O", "8j", 0.0068, 0.2552, 0.7625]], "relaxed_in": "r²SCAN", "starting_structure": "a calculated one from the Alexandria database"}, "ground_state": {"method": "r²SCAN", "program": "dft", "energy_above_hull_meV_per_atom": 103, "magnetic_order": "ferromagnetic"}, "notes_on_the_results": {"notes": ["The anisotropy is not settled, since the spins' response to spin–orbit coupling could not be solved.", "The remaining notes are on the crystal's structure and ground state.", "The ground state leaves out spin–orbit coupling, which is strong on Ru, and can change or remove the moments, and with them the order and any gap."]}, "run_times": {"this_calculation": ["r²SCAN single point with force-theorem magnetic anisotropy, stopped by an error (12 atoms, 196 k-points, spin-polarised): 43 s on 16 vCPUs (AMD EPYC)."]}}